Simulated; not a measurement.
{"step": "Al(CH3)3Cl* + NiCl* → Al(CH3)2Cl* + Ni(CH3)Cl*", "face": "NiAl(100)", "about": "Part of a network of reactions for the thermal atomic layer deposition of NiAl on itself. The slab was cut from the crystal at rev-vdW-DF2's lattice (a = 2.881 Å), and is 8.6 Å thick, with its lowest 57% of atoms held and Al outermost. In rev-vdW-DF2 its surface energy is 26% above that of the lowest face that was tried, (110), at chemical potentials midway between those of the film's equilibria with its two neighbouring solids. In rev-vdW-DF2's tests of this slab with Cl, CO and an adatom, a finer k-mesh than the energies' moved an energy of adsorption by up to 0.02 eV (1.4%), a wider cell (where the site was the same) by 0.007 eV (0.4%), and more held layers by 0.03 eV (1.9%), where the percentages are of those energies' mean size.", "method": "Plane-wave PAW DFT in our DFT code. rev-vdW-DF2 made the structures and vibrations, from starts that learned potentials proposed, and r²SCAN+rVV10, optB88-vdW and RPBE are single points on those structures. optB88-vdW is close kin to rev-vdW-DF2, so their agreement shows little, and RPBE has no dispersion, so it binds large fragments too weakly. A star marks what is adsorbed. Each fragment is alone in its cell on a clean face, where a film that grows is crowded and rough. Energies are electronic, with no zero-point energy unless they say so. The slab is Al48Ni36, with its lowest 48 atoms held, in a cell of 1.00 nm² by 27.5 Å, with a dipole correction. Its k-mesh is 2×2 shifted for structures and 3×3 shifted for energies, which are extrapolated from a Gaussian smearing of 0.2 eV. Each energy had a search for lower electronic states. rev-vdW-DF2's also tested for a magnet, and the other methods have spin only where it found one. Wavenumbers are with the slab held still, so by the reduced mass the stretch of a bond to one of its atoms is too low, by up to about half where that atom is much the lighter. Reactants and products are each at their lowest found, and apart, from runs that aren't among those timed here. For a metal complex that any cycle doses, a whole silane, H2, O2, O3 and N2O, that is only among the forms in which it lands from the gas. Atoms count as bonded within 1.22 times the sum of their covalent radii plus 0.1 Å, and hollows of different stacking aren't told apart.", "search": "The learned potential PET-MAD began 36 scans and 80 guesses with the bonds half made, and refined the lowest, which it also tried at 24 other places. Another learned potential climbed from 32 copies of the lowest tops. DFT tried 2 of the lowest paths, and a lower one may exist. Moves between sites and conformers are taken to be faster than the step. One calculator jumped between all these structures, which is the likely cause of any warning on its trajectory's energy.", "known_errors": ["Against 15 barriers of small molecules on Ru, Rh, Ir and NiAl, derived from measurements (three are those of functionals that match molecular beams, one of them RPBE), the mean absolute error was 0.41 eV (46% of the mean size) in rev-vdW-DF2, 0.50 (55%) in r²SCAN+rVV10, 0.35 (39%) in optB88-vdW and 0.16 (18%) in RPBE. On average rev-vdW-DF2 put the 7 from the gas 0.56 eV (77%) too low, the 5 splittings on the surface 0.29 eV (31%) too low and the 3 recombinations 0.28 eV (22%) too high. In rev-vdW-DF2, 29 differences between them of over 0.2 eV (0.87 on average) were 58% off, and 86% had the right sign. So rev-vdW-DF2 missed our pass mark (0.2 eV and 25%, with differences under 50% off and 85% right in sign). RPBE met it. Trends between faces are barely tested. No measured case had a halogen, a precursor or a large ligand, or was on Mo or a silicide.", "In all 26 whole reactions that were checked against tabulated enthalpies (of metal halides, carbonyls and RuO₄), all four methods put the way from the gaseous precursor to the film too far uphill, by a mean 1.6 to 1.9 eV a molecule (47% to 57% of the mean size). Their spread doesn't show this error, and how it's shared among the steps is unknown.", "A random 162 steps were searched again on PET-MAD alone, about three times as hard and from another seed. In rev-vdW-DF2 its top was over 0.1 eV lower (about 14% of a typical barrier) in 24, and that much higher in 11. Only 10 of the lower ones were converged saddles that lead to the products, and those were at most 0.5 eV lower.", "As a test of the program alone, VASP made r²SCAN+rVV10 single points on the same structures for 1099 steps of smaller fragments without spin. Its barriers differed from our DFT code's by a mean 0.004 eV (0.6% of their mean size), and by at most 0.03."], "outcome": "The top is a saddle that was converged on DFT's forces, with a negative curvature along its mode. DFT relaxations from its two sides gave the structures before and after it. Those could stop at 0.05 eV/Å, so either may be a shelf and no true minimum.", "top_above_the_reactants_eV": {"rev-vdW-DF2": 0.65, "r²SCAN+rVV10": 0.65, "optB88-vdW": 0.65, "RPBE": 0.84, "range": "0.19 eV, 27% of their mean size (0.00 eV without RPBE)"}, "reaction_energy_eV": {"rev-vdW-DF2": -0.64, "r²SCAN+rVV10": -0.68, "optB88-vdW": -0.64, "RPBE": -0.75, "range": "0.11 eV, 16% of their mean size (0.04 eV without RPBE)", "signs": "agree"}, "rates": {"about": "By transition-state theory, at kT/h over the highest in free energy of the top and the two sides, with no tunnelling, diffusion or count of equivalent paths. Where two fragments meet, a constant is per site, and is to be multiplied by both coverages. The adsorbate's atoms vibrate harmonically on a rigid slab, with imaginary modes and those under 50 cm⁻¹ raised to that, which understates the entropy of what is loosely bound.", "°C": [200, 300, 400], "forward": {"rev-vdW-DF2_zero_point_change_to_the_top_eV": -0.04, "rev-vdW-DF2_prefactor_over_the_top_at_300_°C_per_s": "5.8e+12", "log10_rate_constant_per_s": {"rev-vdW-DF2": [6.3, 7.4, 8.3], "r²SCAN+rVV10": [6.3, 7.4, 8.3], "optB88-vdW": [6.3, 7.5, 8.3], "RPBE": [4.3, 5.8, 6.9], "range": [2.0, 1.7, 1.4], "range_without_RPBE": [0.0, 0.1, 0.0]}}, "backward": {"rev-vdW-DF2_zero_point_change_to_the_top_eV": 0.0, "rev-vdW-DF2_prefactor_over_the_top_at_300_°C_per_s": "2.3e+12", "log10_rate_constant_per_s": {"rev-vdW-DF2": [-1.4, 1.0, 2.7], "r²SCAN+rVV10": [-1.8, 0.7, 2.4], "optB88-vdW": [-1.3, 1.1, 2.8], "RPBE": [-4.5, -1.6, 0.5], "range": [3.2, 2.7, 2.3], "range_without_RPBE": [0.5, 0.4, 0.4]}}}, "in_rev-vdW-DF2": {"apart": {"Al(CH3)3Cl*": "Al to 4 Al and 1 Ni; C to 1 Al (×2); Cl to 1 Al", "NiCl*": "Ni to 4 Al and 1 Ni; Cl to 1 Al", "Al(CH3)2Cl*": "Al to 2 Al; C to 1 Al; Cl to 1 Al", "Ni(CH3)Cl*": "Ni to 4 Al and 1 Ni; C to 1 Al; Cl to 1 Al"}, "along_the_path": {"before": {"eV_against_the_top_on_the_structures_mesh": -0.43, "parting_Al1–C10_Å": 2.44, "forming_C10–Ni15_Å": 4.39, "bonded": "Al to 4 Al and 1 Ni; C to 1 Al (×2); Cl to 1 Al (×2); Ni to 4 Al"}, "top": {"eV_against_the_top_on_the_structures_mesh": 0.0, "parting_Al1–C10_Å": 3.61, "forming_C10–Ni15_Å": 3.19, "bonded": "Al to 4 Al and 1 Ni; C to 1 Al; C to 2 Al; Cl to 1 Al (×2); Ni to 4 Al and 1 Ni"}, "after": {"eV_against_the_top_on_the_structures_mesh": -0.79, "parting_Al1–C10_Å": 3.95, "forming_C10–Ni15_Å": 2.19, "bonded": "Al to 2 Al; C to 1 Al (×2); Cl to 1 Al (×2); Ni to 4 Al and 1 Ni"}}, "at_the_top": {"bonds_to_the_slab_Å": {"Al1–Ni(s)": [2.49], "Al1–Al(s)": [2.67, 2.83, 2.92, 2.96], "C2–Al(s)": [2.16], "C10–Al(s)": [2.1, 2.47], "Cl14–Al(s)": [2.35], "Ni15–Al(s)": [2.3, 2.37, 2.4, 2.4], "Ni15–Ni(s)": [2.66], "Cl16–Al(s)": [2.53]}, "own_bonds_Å": {"Al1–C2": 2.25, "Al1–C6": 1.98, "Al1–Cl14": 2.32, "Ni15–Cl16": 2.18}, "bader_charge_e": -3.16, "bader_charges_e": {"Al1": 2.01, "C2": -0.88, "C6": -0.72, "C10": -0.77, "Cl14": -0.87, "Ni15": -1.31, "Cl16": -0.66}, "work_function_eV": {"clean": 4.22, "with_it": 4.18}, "d_band_centre_of_the_bonded_atoms_when_clean_eV": -1.98, "largest_move_of_a_slab_atom_Å": 0.71, "wavenumbers_cm-1": "34 68 75 77 88 113 124 130 142 152 160 174 177 188 197 208 218 222 274 319 332 380 394 485 572 602 605 623 654 670 1185 1200 1216 1330 1366 1371 1392 1394 1406 2760 2896 2908 2921 2947 2983 2995 2997 3002", "structure_Å": "Al1 0.00 0.00 1.81; C2 0.40 -2.16 2.30; H3 0.16 -1.61 3.23; H4 1.43 -2.51 2.45; H5 -0.28 -3.03 2.35; C6 -1.05 0.78 3.29; H7 -1.98 1.28 2.96; H8 -1.32 0.04 4.07; H9 -0.43 1.56 3.77; C10 -3.18 -1.71 1.91; H11 -2.84 -0.66 2.08; H12 -4.20 -1.67 2.33; H13 -2.55 -2.33 2.57; Cl14 2.20 0.48 2.36; Ni15 -3.10 -4.82 1.20; Cl16 -2.24 -6.39 2.44; Ni(s) -0.10 0.12 -0.68; Al(s) -2.25 -0.43 0.00; Al(s) -0.39 2.34 0.04; Al(s) 2.11 0.56 0.02; Al(s) 0.39 -2.05 0.14; Al(s) -3.54 -2.72 0.10; Ni(s) -3.16 -4.69 -1.46; Al(s) -1.16 -4.34 -0.12; Al(s) -5.16 -5.04 0.04; Al(s) -2.69 -6.71 -0.02"}}, "doubts": ["Some of these results are doubtful; see the notes after them."], "notes_on_the_results": {"doubts": ["On a rigid slab the saddle has no imaginary mode, so its lowest one is left out of the rates."]}, "run_times": ["a search for a fragment's poses with the learned potential PET-MAD (98 atoms): 928 s on 16 vCPUs (Intel Xeon).", "a search for a step's saddles with the learned potential PET-MAD (100 atoms): 6,112 s on 16 vCPUs (Intel Xeon).", "rev-vdW-DF2 search for a saddle and its ends in our DFT code, with the learned potential PET-MAD choosing the steps (100 atoms): 1,465 s on 16 vCPUs (AMD EPYC).", "rev-vdW-DF2 relaxation of a slab in our DFT code (84 atoms): 53 s on 16 vCPUs (Intel Xeon).", "rev-vdW-DF2 single point on a slab in our DFT code, with a search for lower electronic states, 3 runs (84 to 100 atoms): 37 to 762 s each on 16 vCPUs (AMD EPYC, Intel Xeon).", "r²SCAN+rVV10 single point on a slab in our DFT code, with a search for lower electronic states, 2 runs (84 to 100 atoms): 130 to 318 s each on 16 vCPUs (AMD EPYC, Intel Xeon).", "optB88-vdW single point on a slab in our DFT code, with a search for lower electronic states, 2 runs (84 to 100 atoms): 55 to 73 s each on 16 vCPUs (AMD EPYC, Intel Xeon).", "RPBE single point on a slab in our DFT code, with a search for lower electronic states, 2 runs (84 to 100 atoms): 44 to 53 s each on 16 vCPUs (AMD EPYC, Intel Xeon).", "searches for saddles and their ends with a learned potential, and not DFT (100 atoms): 11 s on one shared H100.", "rev-vdW-DF2 force constants of an adsorbate by finite differences in our DFT code, 3 runs (100 atoms): 545 to 816 s each on 16 vCPUs (AMD EPYC, Intel Xeon)."]}